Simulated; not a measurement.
{"formula": "WMn2P12", "space_group": "C2/c", "property": "magnetic ground state among collinear orders", "method": {"name": "r²SCAN", "program": "dft", "known_error": "On insulators without a U in our tests, it told rightly whether a magnet has a net moment or is an antiferromagnet in 124 of 135, missed measured ordered moments by 0.4 μB on average, and gave an order to 9 of 22 that really have none. Its competing phases and elements may have used one too. Put on one zero, their energies agreed within 0.13 meV per atom in nine of ten, but about one magnetic run in fifty ended in another state."}, "notes": ["The values leave out spin–orbit coupling."], "caution": "Some of these results are doubtful; see the notes after them.", "values": {"magnetic_order": "none", "kind_of_order_is_decided_in_this_method": true, "net_moment_μB_per_formula_unit": 0.0}, "structure": {"cell": {"a": 15.976, "b": 5.715, "c": 10.56, "beta": 115.95}, "sites": [["W", "4e", 0, 0.1957, 0.25], ["Mn", "8f", 0.1805, 0.3091, 0.0457], ["P", "8f", 0.0332, 0.4557, 0.9261], ["P", "8f", 0.0617, 0.1403, 0.6669], ["P", "8f", 0.1162, 0.0525, 0.5037], ["P", "8f", 0.1528, 0.3248, 0.241], ["P", "8f", 0.1783, 0.3239, 0.8366], ["P", "8f", 0.2271, 0.3233, 0.5752]], "relaxed_in": "r²SCAN", "starting_structure": "a calculated one from the Materials Project"}, "ground_state": {"method": "r²SCAN", "program": "dft", "energy_above_hull_meV_per_atom": 5}, "notes_on_the_results": {"notes": ["No lower state came from starting with parallel or opposed spins.", "In r²SCAN, a gap as narrow as this crystal's is often half the real one, or less."]}}